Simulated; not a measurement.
{"formula": "Cs3Zn2PaO6", "space_group": "P-3m1", "property": "spin–orbit splittings at the band edges", "method": {"name": "r²SCAN with spin–orbit coupling", "program": "dft", "known_error": "In our tests on 11 semiconductors with no atom heavier than tellurium, r²SCAN's split-off energies were typically 5% under the measured ones (in Carrier and Wei, arXiv:cond-mat/0403409), while its gaps are usually too narrow, and its spin splittings have had only one test against measurement (Sakano et al., arXiv:1205.3005)."}, "notes": ["The bands, and so the gap, were made self-consistent with spin–orbit coupling, with no atom moved.", "The crystal has an inversion, which with time reversal keeps every level twofold, so no band's spins are split.", "The remaining notes are on the crystal's structure and ground state.", "Few compounds of Pa have been made, so a missing competing phase is likelier than usual.", "Where empty 5f levels set the gap, that in r²SCAN can be far narrower than a hybrid functional's, and we haven't tested it against measurement."], "caution": "Some of these results are doubtful; see the notes after them.", "structure": {"cell": {"a": 6.248, "c": 7.68}, "sites": [["Cs", "1a", 0, 0, 0], ["Cs", "2d", "1/3", "2/3", 0.2514], ["Zn", "2d", "1/3", "2/3", 0.6777], ["Pa", "1b", 0, 0, 0.5], ["O", "6i", 0.161, 0.839, 0.6728]], "relaxed_in": "r²SCAN", "starting_structure": "a calculated one from the Alexandria database"}, "values": {"r²SCAN_gap_without_the_coupling_eV": 2.64, "r²SCAN_gap_with_the_coupling_eV": 2.58, "valence_top_at": "K", "conduction_bottom_at": "A", "valence_spin_splitting_meV": 0, "valence_spin_splitting_coefficient_α_eV_Å": 0, "conduction_spin_splitting_meV": 0, "conduction_spin_splitting_coefficient_α_eV_Å": 0}, "ground_state": {"method": "r²SCAN", "program": "dft", "energy_above_hull_meV_per_atom": 4, "magnetic_order": "none"}, "notes_on_the_results": {"notes": ["Without the coupling, the valence edge at K has three levels within 703 meV. With it, the second pair of levels there lies 535 meV lower than the first, and the third 962 meV lower. The closest fit to one threefold level has a split-off energy of 512 meV. That doesn't count as a value, since levels so far apart may be unrelated, and fit by chance.", "Without the coupling, the conduction edge isn't a threefold level that lies clear of the other bands, so it gets no split-off energy."]}, "run_times": {"this_property": ["r²SCAN+SOC single point with band energies (12 atoms, 36 k-points, with a search for the band edges over many further k-points): 11 s on 16 vCPUs (AMD EPYC)."]}}